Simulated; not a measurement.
{"formula": "Ca2Pd3Ga4", "space_group": "Cmce", "property": "optical response and colour of a metal", "method": {"name": "r²SCAN", "program": "dft", "known_error": "In our tests on 21 metals, its reflectance near 633 nm missed the measured one by 4 percentage points in the median, but by 19 to 28 in copper, TiN and AuAl₂, and in an earlier test by 38 in VN."}, "notes": ["The spectrum is that of independent particles, without local fields or spin–orbit coupling. The free electrons' damping isn't calculated, but taken as 0.1 eV. The transitions between bands are smeared by 0.1 eV, and their lifetimes, which would smooth peaks and dips, are left out.", "A reflectance is a flat surface's at normal incidence, and the colour is that of its mirror reflection in daylight. They and ε are means over polarisations. The film is free-standing and has that mean ε, and the sunlight is AM1.5G. The sphere is far smaller than the wavelength, and a value for a range is a mean over photon energy.", "The lowest plasmon is taken as the first energy at which ε₁ rises through zero with an ε₂ under 2, or under 5 if that zero is sharp. The strongest peak of energy loss can lie far higher. Over 8 eV ε₁ often grazes zero, so the plasmon can be many eV wide, and another zero could have counted. Its energy hasn't been tested against measurement."], "values": {"unscreened_plasma_energy_of_free_electrons_eV": 4.22, "least_unscreened_plasma_energy_over_polarisations_eV": 3.87, "polarisation_of_plasmon_and_onset": "along c", "lowest_plasmon_eV": 12.88, "interband_onset_eV": null, "reflectance_percent": {"450 nm": 54, "550 nm": 64, "633 nm": 70, "650 nm": 70}, "permittivity_at_633_nm": {"ε1": -12, "ε2": 13}, "interband_ε2": {"0.5 eV": 98, "0.75 eV": 61, "1 eV": 47, "1.25 eV": 28, "1.5 eV": 20, "2 eV": 12, "3 eV": 7.5, "5 eV": 5.5}, "plasmonic_quality_−ε1/ε2_at_633_nm": 0.94, "colour_CIELAB": {"L*": 84, "a*": 1, "b*": 9, "C*": 9}, "sunlight_absorbed_by_an_opaque_piece_percent": 30, "daylight_through_a_10_nm_film_percent": 36, "width_of_hyperbolic_range_eV": 0.0, "absorption_of_a_small_sphere_in_water_um2_per_um3": {"400 to 700 nm": 26, "700 to 1350 nm": 3.8}, "mean_interband_ε2_from_800_to_2500_nm": 47}, "structure": {"cell": {"a": 5.6, "b": 15.17, "c": 7.772}, "sites": [["Ca", "8f", 0, 0.107, 0.4002], ["Pd", "4a", 0, 0, 0], ["Pd", "8e", 0.25, 0.268, 0.25], ["Ga", "8e", 0.25, 0.4361, 0.25], ["Ga", "8f", 0, 0.1839, 0.0154]], "relaxed_in": "r²SCAN", "starting_structure": "a calculated one from the Alexandria database"}, "ground_state": {"method": "r²SCAN", "program": "dft", "energy_above_hull_meV_per_atom": 52, "magnetic_order": "none"}, "notes_on_the_results": {"notes": ["The free electrons' plasma energy is 4.22 eV (3.9 along a, 3.9 along b and 4.8 along c). The plasmon is given for light polarised along c, where the crystal conducts best. That polarisation's ε₁ first rises through zero at 4.46 eV, but with an ε₂ of 5.3 that is too damped to count as a plasmon. The lowest zero that is sharp, or has little loss, is the plasmon at 12.88 eV.", "For light polarised along c, the ε₂ of the transitions between bands is already over 1 at 0.3 eV, the lowest energy that is looked at, so no onset is given. A clear window, in which it stays under 1 just above the plasmon, is looked for only where the plasmon lies under 5 eV.", "At 633 nm, by axis, ε is −9.4 + 12i along a, −11 + 15i along b and −15 + 11i along c. Depending on the polarisation, it reflects 65% along a, 67% along b and 77% along c, a contrast of 12 points.", "The absorption of a small sphere of it in water has no strong, clear peak between 0.5 and 5 eV, but rises to 82 μm² per μm³ by 5 eV. The sphere's plasmon needs ε₁ near −3.5 and a small ε₂.", "From 4.47 eV to 5.06 eV, ε₁ is negative for one polarisation and positive for another. But to count as hyperbolic it has to be larger in size than ε₂ in both, and no such range is 0.05 eV wide. Within that stretch it comes nearest at 4.68 eV, where ε is −1.2 + 6.0i along a, −1.4 + 6.0i along b and 0.42 + 5.7i along c."]}, "run_times": {"this_property": ["r²SCAN single point with independent-particle optics (18 atoms, 192 k-points, 96-point k-mesh for the optics, 274 bands, k·p interpolation between the k-points): 78 s on 16 vCPUs (Intel Xeon)."]}}